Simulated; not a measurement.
{"formula": "Ba3GeO5", "space_group": "R3m", "property": "spin–orbit splittings at the band edges", "method": {"name": "r²SCAN with spin–orbit coupling", "program": "dft", "known_error": "In our tests on 11 semiconductors with no atom heavier than tellurium, r²SCAN's split-off energies were typically 5% under the measured ones (in Carrier and Wei, arXiv:cond-mat/0403409), while its gaps are usually too narrow, and its spin splittings have had only one test against measurement (Sakano et al., arXiv:1205.3005)."}, "notes": ["The bands, and so the gap, were made self-consistent with spin–orbit coupling, with no atom moved.", "The remaining notes are on the crystal's structure and ground state.", "The gap in r²SCAN is typically 20 to 30% too narrow, by our tests."], "values": {"r²SCAN_gap_without_the_coupling_eV": 3.3, "r²SCAN_gap_with_the_coupling_eV": 3.3, "valence_top_at": "Γ", "conduction_bottom_at": "Γ", "valence_spin_splitting_meV": 1, "valence_spin_splitting_coefficient_α_eV_Å": "under 0.05", "conduction_spin_splitting_meV": 0, "conduction_spin_splitting_coefficient_α_eV_Å": "under 0.05"}, "structure": {"cell": {"a": 7.975, "c": 28.396}, "sites": [["Ba", "9b", 0.1567, 0.8433, 0], ["Ba", "9b", 0.1659, 0.8341, 0.7772], ["Ba", "9b", 0.1767, 0.8233, 0.5548], ["Ge", "3a", 0, 0, 0.2215], ["Ge", "3a", 0, 0, 0.4404], ["Ge", "3a", 0, 0, 0.6611], ["O", "3a", 0, 0, 0.0562], ["O", "3a", 0, 0, 0.1595], ["O", "3a", 0, 0, 0.3779], ["O", "3a", 0, 0, 0.5987], ["O", "3a", 0, 0, 0.8291], ["O", "3a", 0, 0, 0.9431], ["O", "9b", 0.1204, 0.8796, 0.6822], ["O", "9b", 0.1209, 0.8791, 0.4611], ["O", "9b", 0.2121, 0.7879, 0.9079]], "relaxed_in": "r²SCAN", "starting_structure": "a calculated one from the Alexandria database"}, "ground_state": {"method": "r²SCAN", "program": "dft", "energy_above_hull_meV_per_atom": 51, "magnetic_order": "none"}, "notes_on_the_results": {"notes": ["Without the coupling, the valence edge at Γ has three levels within 106 meV. With it, the second pair of levels there lies 94 meV lower than the first, and the third 112 meV lower. The closest fit to one threefold level has a split-off energy of 23 meV. That doesn't count as a value, since unrelated levels can fit so small an energy by chance.", "Without the coupling, the conduction edge isn't a threefold level that lies clear of the other bands, so it gets no split-off energy.", "Spins at the valence edge: the band's two branches lie 1.0 meV apart. The edge lies 0.119 Å⁻¹ from Γ, where time reversal makes them meet, and under 1 meV higher than the band there. Near Γ they have no splitting that is linear in k, or one with a coefficient under 0.05 eV Å.", "Spins at the conduction edge: the band's two branches lie within 1 meV of each other. Near Γ they have no splitting that is linear in k, or one with a coefficient under 0.05 eV Å.", "The remaining notes are on the crystal's structure and ground state.", "The crystal lies 51 meV per atom above another structure of this formula, one from the Materials Project in space group P4/ncc."]}, "run_times": {"this_property": ["r²SCAN+SOC single point with band energies (27 atoms, 25 k-points, with a search for the band edges over many further k-points): 1.7 min on 16 vCPUs (AMD EPYC)."]}}